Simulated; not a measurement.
{"series": "Knocking C, kicked with any ligands of its own, off amorphous SiO₂, along the normal", "what_changes": "the face and its ending, and with them the slab", "about": "These values are gathered from the members' own records, and the series may have further members that aren't given here. A pair of members is compared in the methods that have both. The methods disagree on it if two put it in opposite orders, each by more than any stated margin, and it's otherwise too close to tell if one is within that margin. Signs are counted likewise. A percentage is null where the mean size is within the margin. Agreement between methods doesn't show that they're right.", "quantities": [{"quantity": "the least kick that takes it off, in eV", "methods_and_checks": ["Molecular dynamics in r²SCAN in VASP, on few k-points, with each threshold found to within 3%. Where surfaces are compared, each has one site, chosen for its few bonds to the host, and beside a foreign atom if any is. It needn't be the easiest site. A group's atoms all get the same velocity, and the threshold for a recoil of just one of them could be quite different. A sample was searched again in other functionals. Three thresholds in r²SCAN were checked against electron-beam damage. A threshold's largest part is the energy to free an atom, which was checked by 24 elements' cohesive energies, without zero-point or spin–orbit terms. In r²SCAN those are a mean of 0.36 eV (6%) off, and the differences between elements 0.51 eV (25%), of which 94% have the right sign. The three thresholds meet the marks that were set beforehand, and those differences miss theirs, of 20%. Neither check has a surface of this sort, so it's unchecked."], "members": [{"member": "amorphous SiO₂ with 2.1 OSiMe₃ and 2.1 OH per nm²: CH₃ from atom 115, with 1 bond to Si", "r²SCAN": 4.83}, {"member": "amorphous SiO₂ with 4.1 Si–CH₃ per nm²: CH₃ from atom 93, with 1 bond to Si", "r²SCAN": 4.83}]}, {"quantity": "the frozen removal energy, in eV", "methods_and_checks": ["In VASP, on few k-points. The energy to take the kicked atoms far away with every atom frozen, theirs and the slab's, as single points on the r²SCAN structure. The slab and the free atoms are each neutral, and each the lowest that a few starting spins led to. The other methods start from r²SCAN's electronic states, and only rVV10 has long-range dispersion. Nothing relaxes, so it's more than a desorption energy. It can't be measured."], "members": [{"member": "amorphous SiO₂ with 2.1 OSiMe₃ and 2.1 OH per nm²: CH₃ from atom 115, with 1 bond to Si", "r²SCAN": 4.29, "r²SCAN+rVV10": 4.38, "PBEsol": 4.6, "RPBE": 4.02, "HSE06": 4.38}, {"member": "amorphous SiO₂ with 4.1 Si–CH₃ per nm²: CH₃ from atom 93, with 1 bond to Si", "r²SCAN": 4.43, "r²SCAN+rVV10": 4.53, "PBEsol": 4.75, "RPBE": 4.11, "HSE06": 4.51}], "agreement": {"margin": 0.1, "all methods": {"on_each_member's_sign": {"agree": 2, "disagree": 0}, "on_each_pair's_order": {"agree": 0, "disagree": 0, "too_close_to_tell": 1}}, "r²SCAN+rVV10 against r²SCAN": {"on_each_member's_sign": {"agree": 2, "disagree": 0}, "on_each_pair's_order": {"agree": 1, "disagree": 0}, "mean_difference": 0.095, "mean_absolute_difference_as_percent_of_the_mean_size": 2.2, "mean_absolute_difference_in_changes_between_members_as_percent_of_their_mean_size": 7.1}, "PBEsol against r²SCAN": {"on_each_member's_sign": {"agree": 2, "disagree": 0}, "on_each_pair's_order": {"agree": 1, "disagree": 0}, "mean_difference": 0.315, "mean_absolute_difference_as_percent_of_the_mean_size": 7.2, "mean_absolute_difference_in_changes_between_members_as_percent_of_their_mean_size": 7.1}, "RPBE against r²SCAN": {"on_each_member's_sign": {"agree": 2, "disagree": 0}, "on_each_pair's_order": {"agree": 0, "disagree": 0, "too_close_to_tell": 1}, "mean_difference": -0.295, "mean_absolute_difference_as_percent_of_the_mean_size": 6.8, "mean_absolute_difference_in_changes_between_members_as_percent_of_their_mean_size": 35.7}, "HSE06 against r²SCAN": {"on_each_member's_sign": {"agree": 2, "disagree": 0}, "on_each_pair's_order": {"agree": 1, "disagree": 0}, "mean_difference": 0.085, "mean_absolute_difference_as_percent_of_the_mean_size": 1.9, "mean_absolute_difference_in_changes_between_members_as_percent_of_their_mean_size": 7.1}}}]}